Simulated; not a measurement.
{"formula": "K2PtIn2O6", "space_group": "C2/m", "property": "relaxed structure and formation energy", "method": {"name": "r²SCAN", "program": "dft", "known_error": "On oxides and halides in our tests, it missed measured formation enthalpies by 0.07 eV per atom and volumes by 1% on average. Its competing phases and elements may have used any of our builds. Put on one zero, their energies agreed within 0.13 meV per atom in nine of ten, but about one magnetic run in fifty ended in another state."}, "notes": ["A learned potential took the relaxation's first steps, and DFT finished it. No distortion of lower symmetry was looked for, except any that an order of spins or orbitals brings, so the crystal may be unstable against one.", "The values with spin–orbit coupling rest on a further run, with no atom moved. All the others leave it out.", "The hull is built from a list of measured and predicted phases of these elements, in the same method. Most of those were relaxed by a learned potential and then loosely by DFT, which in a few left the potential's cell as it was.", "In our tests the cohesive energies of 22 transition metals missed by 0.4 eV per atom on average, and a compound carries its elements' errors in proportion.", "A label such as O1 counts that element's sites, in the structure's order.", "The formation energy is relative to bcc K, fcc Pt, tetragonal In and O₂ molecules.", "Our list of phases has no other structure of this formula, so none was compared.", "In our tests on compounds of Rh, Ir, Pd, Pt or Au with oxygen or a halogen, the gap in r²SCAN was typically 30 to 50% narrower than HSE06's, which may itself be too wide."], "values": {"formation_energy_eV_per_atom": -1.558, "energy_above_hull_meV_per_atom": 0, "cohesive_energy_eV_per_atom": 4.21, "band_gap_eV": 2.66, "gap_is_direct": false, "least_direct_gap_eV": 2.96, "density_g_per_cm3": 5.98, "volume_Å3_per_atom": 15.12, "magnetic_order": "none", "formation_energy_with_spin_orbit_eV_per_atom": -1.565, "band_gap_with_spin_orbit_eV": 2.57, "least_direct_gap_with_spin_orbit_eV": 2.82, "dimensions_of_bonding": 3, "is_polar": false, "nearest_neighbours_Å": {"Pt–O": 2.04, "In–O": 2.19, "K–O": 2.69}, "neighbours": {"K": "6 O (2 at 2.69, 2 at 2.70 and 2 at 2.82 Å)", "Pt": "6 O (2 at 2.04 and 4 at 2.05 Å) [PtO₆ octahedron, angles 85 to 95°]", "In": "6 O (4 at 2.19 and 2 at 2.21 Å) [InO₆ octahedron, angles 77 to 100°]", "O1": "1 Pt at 2.04 Å, 2 In at 2.19 Å and 2 K at 2.70 Å", "O2": "1 Pt at 2.05 Å, 2 In at 2.19 and 2.21 Å and 2 K at 2.69 and 2.82 Å"}, "shortest_distances_of_other_pairs_Å": {"In–In": 3.17, "K–K": 3.2, "Pt–In": 3.22, "K–Pt": 3.59, "K–In": 3.6}, "lowest_mixture_of_other_formulas": [{"formula": "K3PtIn3O8", "space_group": "R-3m", "share_of_atoms": 0.839, "formation_energy_eV_per_atom": -1.635, "structure_is_by_analogy": true}, {"formula": "K2Pt3O7", "space_group": "Pnma", "share_of_atoms": 0.084, "formation_energy_eV_per_atom": -1.0, "structure_is_by_analogy": true}, {"formula": "Pt2In2O7", "space_group": "Fd-3m", "share_of_atoms": 0.077, "formation_energy_eV_per_atom": -1.295, "structure_is_from": "the Materials Project"}], "energy_above_that_mixture_meV_per_atom": -2}, "structure": {"cell": {"a": 5.621, "b": 9.612, "c": 6.424, "beta": 106.52}, "sites": [["K", "4g", 0, 0.1664, 0], ["Pt", "2c", 0, 0, 0.5], ["In", "4h", 0, 0.335, 0.5], ["O", "4i", 0.2536, 0, 0.3273], ["O", "8j", 0.2121, 0.1576, 0.6732]], "relaxed_in": "r²SCAN", "before_relaxation": {"source": "a guess, made by putting other elements into another crystal's structure, and relaxing or resizing it with learned potentials", "space_group": "C2/m", "cell": {"a": 5.603, "b": 9.578, "c": 6.451, "beta": 106.61}, "sites": [["K", "4g", 0, 0.1676, 0], ["Pt", "2c", 0, 0, 0.5], ["In", "4h", 0, 0.3352, 0.5], ["O", "4i", 0.2534, 0, 0.3252], ["O", "8j", 0.2138, 0.1584, 0.6748]]}}, "notes_on_the_results": {"notes": ["Through its 6 O, Pt shares edges with 6 In. Through its 6 O, In shares edges with 3 Pt and 3 In. That count leaves out K.", "The relaxed crystal is itself among the listed phases, one built by analogy with a form of K₂Tl₂PtO₆.", "No moments survive from a start with parallel spins.", "The band gap is indirect, from the zone-boundary point k = (0, 1, 0.5) to Γ. The least direct gap lies at the zone-boundary point k = (0, 1, 0.5). Here k is in the reciprocal axes of the conventional cell."]}, "run_times": {"relaxation_and_ground_state": ["The learned potential PET-MAD, first guess at the structure, which DFT may not use (11 atoms): 15 s on 4 vCPUs (Intel Xeon).", "r²SCAN single point, 3 runs (11 atoms): from 7 s (36 k-points) to 17 s (245 k-points) on 4 vCPUs (Intel Xeon), summing to 37 s.", "r²SCAN relaxation (11 atoms, 63 k-points, 5 steps): 36 s on 4 vCPUs (Intel Xeon).", "r²SCAN single point with band energies (11 atoms, 63 k-points, bands at 136 k-points): 9 s on 16 vCPUs (AMD EPYC).", "r²SCAN single point with band energies (11 atoms, 63 k-points, bands at 44 k-points): 12 s on 4 vCPUs (Intel Xeon).", "r²SCAN+SOC single point with band energies (11 atoms, 36 k-points, bands at 11 k-points): 10 s on 16 vCPUs (Intel Xeon).", "Together these used 12 vCPU-minutes."]}}